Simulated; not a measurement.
{"step": "AlCl3* → AlCl2* + Cl*", "face": "D0₂₃-ZrAl₃(110)", "about": "Part of a network of reactions for the thermal atomic layer deposition of ZrAl3 on itself. The slab was cut from the crystal at rev-vdW-DF2's lattice (a = 4.007, c = 17.296 Å), and is 8.6 Å thick, with its lowest 57% of atoms held and Al outermost. In rev-vdW-DF2 it had the lowest surface energy of 26 endings of 5 low-index faces that aren't polar, each in its smallest cell, at chemical potentials midway between those of the film's equilibria with its two neighbouring solids. In rev-vdW-DF2's tests of this slab with Cl, CO and an adatom, a finer k-mesh than the energies' moved an energy of adsorption by up to 0.03 eV (1.9%), a wider cell (where the site was the same) by 0.01 eV (0.7%), and more held layers by 0.05 eV (3.6%), where the percentages are of those energies' mean size. The film is taken to be this form of the crystal, though it may grow in another, or be amorphous.", "method": "Plane-wave PAW DFT in our DFT code. rev-vdW-DF2 made the structures and vibrations, from starts that learned potentials proposed, and r²SCAN+rVV10, optB88-vdW and RPBE are single points on those structures. optB88-vdW is close kin to rev-vdW-DF2, so their agreement shows little, and RPBE has no dispersion, so it binds large fragments too weakly. A star marks what is adsorbed. Each fragment is alone in its cell on a clean face, where a film that grows is crowded and rough. Energies are electronic, with no zero-point energy unless they say so. The slab is Al66Zr18, with its lowest 48 atoms held, in a cell of 1.47 nm² by 25 Å, with a dipole correction. Its k-mesh is 2×2 shifted for structures and 3×3 shifted for energies, which are extrapolated from a Gaussian smearing of 0.2 eV. Each energy had a search for lower electronic states. rev-vdW-DF2's also tested for a magnet, and the other methods have spin only where it found one. Wavenumbers are with the slab held still, so by the reduced mass the stretch of a bond to one of its atoms is too low, by up to about half where that atom is much the lighter. Reactants and products are each at their lowest found, and apart, from runs that aren't among those timed here. For a metal complex that any cycle doses, a whole silane, H2, O2, O3 and N2O, that is only among the forms in which it lands from the gas. Free molecules and solids were relaxed in rev-vdW-DF2 too, in cells and meshes of their own, and each method has one cutoff for them and the slab. Atoms count as bonded within 1.22 times the sum of their covalent radii plus 0.1 Å, and hollows of different stacking aren't told apart.", "search": "The learned potential PET-MAD began 18 scans and 40 guesses with the bonds half made, and refined the lowest, which it also tried at 24 other places. Another learned potential climbed from 32 copies of the lowest tops. DFT tried 3 of the lowest paths, and a lower one may exist. Moves between sites and conformers are taken to be faster than the step. One calculator jumped between all these structures, which is the likely cause of any warning on its trajectory's energy.", "known_errors": ["Against 15 barriers of small molecules on Ru, Rh, Ir and NiAl, derived from measurements (three are those of functionals that match molecular beams, one of them RPBE), the mean absolute error was 0.41 eV (46% of the mean size) in rev-vdW-DF2, 0.50 (55%) in r²SCAN+rVV10, 0.35 (39%) in optB88-vdW and 0.16 (18%) in RPBE. On average rev-vdW-DF2 put the 7 from the gas 0.56 eV (77%) too low, the 5 splittings on the surface 0.29 eV (31%) too low and the 3 recombinations 0.28 eV (22%) too high. In rev-vdW-DF2, 29 differences between them of over 0.2 eV (0.87 on average) were 58% off, and 86% had the right sign. So rev-vdW-DF2 missed our pass mark (0.2 eV and 25%, with differences under 50% off and 85% right in sign). RPBE met it. Trends between faces are barely tested. No measured case had a halogen, a precursor or a large ligand, or was on Mo or a silicide.", "In all 26 whole reactions that were checked against tabulated enthalpies (of metal halides, carbonyls and RuO₄), all four methods put the way from the gaseous precursor to the film too far uphill, by a mean 1.6 to 1.9 eV a molecule (47% to 57% of the mean size). Their spread doesn't show this error, and how it's shared among the steps is unknown.", "A random 162 steps were searched again on PET-MAD alone, about three times as hard and from another seed. In rev-vdW-DF2 its top was over 0.1 eV lower (about 14% of a typical barrier) in 24, and that much higher in 11. Only 10 of the lower ones were converged saddles that lead to the products, and those were at most 0.5 eV lower.", "As a test of the program alone, VASP made r²SCAN+rVV10 single points on the same structures for 1099 steps of smaller fragments without spin. Its barriers differed from our DFT code's by a mean 0.004 eV (0.6% of their mean size), and by at most 0.03."], "outcome": "The top is a saddle that was converged on DFT's forces, with a negative curvature along its mode. DFT relaxations from its two sides gave the structures before and after it. Those could stop at 0.05 eV/Å, so either may be a shelf and no true minimum.", "top_above_the_reactants_eV": {"rev-vdW-DF2": 0.14, "r²SCAN+rVV10": 0.19, "optB88-vdW": 0.16, "RPBE": 0.15, "range": "0.05 eV, 31% of their mean size (0.05 eV without RPBE)"}, "top_above_the_free_molecule_eV": {"rev-vdW-DF2": -2.07, "r²SCAN+rVV10": -2.12, "optB88-vdW": -2.03, "RPBE": -1.23, "range": "0.89 eV, 48% of their mean size (0.09 eV without RPBE)", "signs": "agree"}, "reaction_energy_eV": {"rev-vdW-DF2": -0.02, "r²SCAN+rVV10": 0.03, "optB88-vdW": 0.02, "RPBE": -0.08, "range": "0.11 eV, of values near zero (0.05 eV without RPBE)", "signs": "too near zero to tell"}, "rates": {"about": "By transition-state theory, at kT/h over the highest in free energy of the top and the two sides, with no tunnelling, diffusion or count of equivalent paths. Where two fragments meet, a constant is per site, and is to be multiplied by both coverages. The adsorbate's atoms vibrate harmonically on a rigid slab, with imaginary modes and those under 50 cm⁻¹ raised to that, which understates the entropy of what is loosely bound.", "°C": [200, 300, 400], "forward": {"rev-vdW-DF2_zero_point_change_to_the_top_eV": -0.01, "rev-vdW-DF2_prefactor_over_the_top_at_300_°C_per_s": "4.9e+12", "log10_rate_constant_per_s": {"rev-vdW-DF2": [11.3, 11.6, 11.8], "r²SCAN+rVV10": [10.8, 11.2, 11.4], "optB88-vdW": [11.1, 11.4, 11.6], "RPBE": [11.2, 11.5, 11.7], "range": [0.5, 0.4, 0.4], "range_without_RPBE": [0.5, 0.4, 0.4]}}, "backward": {"rev-vdW-DF2_zero_point_change_to_the_top_eV": 0.0, "rev-vdW-DF2_prefactor_over_the_top_at_300_°C_per_s": "2.1e+12", "log10_rate_constant_per_s": {"rev-vdW-DF2": [10.7, 11.0, 11.2], "r²SCAN+rVV10": [10.6, 10.9, 11.1], "optB88-vdW": [10.8, 11.1, 11.3], "RPBE": [9.9, 10.3, 10.6], "range": [0.9, 0.8, 0.7], "range_without_RPBE": [0.2, 0.2, 0.2]}}, "from_the_gas": {"about": "Of an ideal gas that is trapped at every collision, and then either leaves or takes this step, on 15 sites a nm².", "collisions_per_site_and_s_at_10_Pa": [7000.0, 6400.0, 5900.0], "log10_chance_per_collision": {"rev-vdW-DF2": [0.0, 0.0, 0.0], "r²SCAN+rVV10": [0.0, 0.0, 0.0], "optB88-vdW": [0.0, 0.0, 0.0], "RPBE": [0.0, 0.0, 0.0], "range": [0.0, 0.0, 0.0], "range_without_RPBE": [0.0, 0.0, 0.0]}}}, "in_rev-vdW-DF2": {"apart": {"AlCl3*": "Al to 4 Al and 1 Zr; Cl to 1 Al (×2)", "AlCl2*": "Al to 4 Al and 1 Zr; Cl to 1 Al", "Cl*": "Cl to 2 Al"}, "along_the_path": {"before": {"eV_against_the_top_on_the_structures_mesh": -0.1, "parting_Al1–Cl3_Å": 2.38, "bonded": "Al to 3 Al and 1 Zr; Cl to 1 Al (×3)"}, "top": {"eV_against_the_top_on_the_structures_mesh": 0.0, "parting_Al1–Cl3_Å": 2.97, "bonded": "Al to 4 Al and 1 Zr; Cl to 1 Al (×3)"}, "after": {"eV_against_the_top_on_the_structures_mesh": -0.16, "parting_Al1–Cl3_Å": 3.74, "bonded": "Al to 4 Al and 1 Zr; Cl to 1 Al (×2); Cl to 2 Al"}}, "at_the_top": {"bonds_to_the_slab_Å": {"Al1–Zr(s)": [2.72], "Al1–Al(s)": [2.85, 2.93, 2.95, 3.07], "Cl2–Al(s)": [2.74], "Cl3–Al(s)": [2.27], "Cl4–Al(s)": [2.62]}, "own_bonds_Å": {"Al1–Cl2": 2.22, "Al1–Cl4": 2.23}, "bader_charge_e": -1.44, "bader_charges_e": {"Al1": 1.06, "Cl2": -0.83, "Cl3": -0.82, "Cl4": -0.85}, "work_function_eV": {"clean": 4.21, "with_it": 4.6}, "d_band_centre_of_the_bonded_atoms_when_clean_eV": 1.24, "largest_move_of_a_slab_atom_Å": 0.12, "wavenumbers_cm-1": "81i 36 62 67 93 114 116 157 189 256 393 424", "structure_Å": "Al1 0.00 0.00 1.23; Cl2 1.77 0.23 2.55; Cl3 -0.08 -2.83 2.12; Cl4 -1.90 0.39 2.33; Zr(s) 0.16 -0.01 -1.48; Al(s) 2.67 -0.45 0.06; Al(s) 0.72 -2.48 0.03; Al(s) -2.49 0.53 -0.21; Al(s) -0.41 2.60 -0.34"}}, "run_times": ["a search for a fragment's poses with the learned potential PET-MAD (88 atoms): 659 s on 16 vCPUs (AMD EPYC).", "a search for a step's saddles with the learned potential PET-MAD (88 atoms): 543 s on 16 vCPUs (Intel Xeon).", "rev-vdW-DF2 search for a saddle and its ends in our DFT code, with the learned potential PET-MAD choosing the steps, 2 runs (88 atoms): 284 to 791 s each on 16 vCPUs (AMD EPYC, Intel Xeon).", "rev-vdW-DF2 relaxation of a slab in our DFT code (84 atoms): 34 s on 16 vCPUs (Intel Xeon).", "rev-vdW-DF2 single point on a slab in our DFT code, with a search for lower electronic states, 3 runs (84 to 88 atoms): 63 to 586 s each on 16 vCPUs (AMD EPYC, Intel Xeon).", "r²SCAN+rVV10 single point on a slab in our DFT code, with a search for lower electronic states, 2 runs (84 to 88 atoms): 99 to 212 s each on 16 vCPUs (AMD EPYC, Intel Xeon).", "optB88-vdW single point on a slab in our DFT code, with a search for lower electronic states, 2 runs (84 to 88 atoms): 56 to 122 s each on 16 vCPUs (AMD EPYC, Intel Xeon).", "RPBE single point on a slab in our DFT code, with a search for lower electronic states, 2 runs (84 to 88 atoms): 29 to 31 s each on 16 vCPUs (AMD EPYC).", "searches for saddles and their ends with a learned potential, and not DFT (88 atoms): 10 s on one shared H100.", "rev-vdW-DF2 force constants of an adsorbate by finite differences in our DFT code (88 atoms): 341 s on 16 vCPUs (AMD EPYC)."]}